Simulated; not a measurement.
{"formula": "MnNi15As4", "space_group": "P4/mmm", "property": "relaxed structure and formation energy", "method": {"name": "r²SCAN", "program": "dft", "known_error": "On magnetic metals in our tests, it missed measured formation enthalpies by 0.08 eV per atom and volumes by 2% on average. Its competing phases and elements may have used any of our builds. Put on one zero, their energies agreed within 0.13 meV per atom in nine of ten, but about one magnetic run in fifty ended in another state."}, "notes": ["A learned potential took the relaxation's first steps, and DFT finished it. No distortion of lower symmetry was looked for, except any that an order of spins or orbitals brings, so the crystal may be unstable against one.", "The hull is built from a list of measured and predicted phases of these elements, in the same method. Most of those were relaxed by a learned potential and then loosely by DFT, which in a few left the potential's cell as it was.", "In our tests the cohesive energies of 22 transition metals missed by 0.4 eV per atom on average, and a compound carries its elements' errors in proportion.", "The states at the Fermi level are averaged over about 0.1 eV.", "A label such as Ni1 counts that element's sites, in the structure's order.", "Our list of phases has no other structure of this formula, so none was compared.", "r²SCAN can give a metal moments that are too large, or that the real one lacks, and can choose the wrong order."], "caution": "Some of these results are doubtful; see the notes after them.", "structure": {"cell": {"a": 3.557, "c": 17.81}, "sites": [["Mn", "1a", 0, 0, 0], ["Ni", "1c", 0.5, 0.5, 0], ["Ni", "2e", 0, 0.5, 0.5], ["Ni", "2h", 0.5, 0.5, 0.2019], ["Ni", "2h", 0.5, 0.5, 0.4001], ["Ni", "4i", 0, 0.5, 0.1002], ["Ni", "4i", 0, 0.5, 0.3002], ["As", "2g", 0, 0, 0.1975], ["As", "2g", 0, 0, 0.3996]], "relaxed_in": "r²SCAN", "before_relaxation": {"source": "a calculated one from the Alexandria database", "space_group": "P4/mmm", "cell": {"a": 3.589, "c": 17.935}, "sites": [["Mn", "1a", 0, 0, 0], ["Ni", "1c", 0.5, 0.5, 0], ["Ni", "2e", 0, 0.5, 0.5], ["Ni", "2h", 0.5, 0.5, 0.2023], ["Ni", "2h", 0.5, 0.5, 0.4005], ["Ni", "4i", 0, 0.5, 0.1001], ["Ni", "4i", 0, 0.5, 0.3004], ["As", "2g", 0, 0, 0.1956], ["As", "2g", 0, 0, 0.3989]]}}, "values": {"formation_energy_eV_per_atom": -0.139, "energy_above_hull_meV_per_atom": 54, "cohesive_energy_eV_per_atom": 4.36, "band_gap_eV": 0.0, "states_at_fermi_level_per_eV_per_atom": 0.78, "unenhanced_sommerfeld_coefficient_mJ_per_K2_per_mol_of_atoms": 1.83, "density_g_per_cm3": 9.1, "volume_Å3_per_atom": 11.27, "magnetic_order": "ferromagnetic", "kind_of_order_is_decided_in_this_method": false, "net_moment_μB_per_formula_unit": 10.83, "dimensions_of_bonding": 3, "is_polar": false, "nearest_neighbours_Å": {"Ni–As": 2.48, "Ni–Ni": 2.5, "Mn–Ni": 2.52}, "neighbours": {"Mn": "12 Ni at 2.52 Å [cuboctahedron]", "Ni1": "4 Mn at 2.52 Å and 8 Ni at 2.52 Å [cuboctahedron]", "Ni2, Ni3, Ni4 and Ni6": "8 Ni at 2.50 to 2.54 Å and 4 As at 2.51 to 2.55 Å", "Ni5": "2 As at 2.48 Å, 8 Ni (6 at 2.52 and 2 at 2.54 Å) and 2 Mn at 2.52 Å", "As1 and As2": "12 Ni at 2.48 to 2.55 Å [AsNi₁₂ cuboctahedron]"}, "shortest_distances_of_other_pairs_Å": {"Mn–Mn": 3.56}, "lowest_mixture_of_other_formulas": [{"formula": "Ni12As5", "space_group": "I4/m", "share_of_atoms": 0.68, "formation_energy_eV_per_atom": -0.224, "structure_is_by_analogy": true}, {"formula": "MnNi3", "space_group": "Pm-3m", "share_of_atoms": 0.2, "formation_energy_eV_per_atom": -0.203, "structure_is_from": "the Materials Project"}, {"formula": "Ni", "share_of_atoms": 0.12}], "energy_above_that_mixture_meV_per_atom": 54}, "notes_on_the_results": {"notes": ["Through their 4 As, Ni2 to Ni4 and Ni6 each share edges with 12 Ni, and corners with 20 Ni (Ni–As–Ni 118 to 180°). Through its 2 As, Ni5 shares edges with 3 Ni, and corners with 16 Ni (Ni–As–Ni 61 to 178°). That count leaves out Mn.", "The formation energy is relative to antiferromagnetic δ-Mn (lower in r²SCAN than its usual form), ferromagnetic fcc Ni and black As (not its usual form).", "The relaxed crystal is itself among the listed phases, one from Alexandria.", "The magnetic order is undecided, since the lowest states are too close to rank with confidence."]}, "run_times": {"relaxation_and_ground_state": ["The learned potential PET-OMat, first guess at the structure, which DFT may not use (20 atoms): 10 s on 4 vCPUs (AMD EPYC).", "r²SCAN single point, 7 runs (spin-polarised): from 19 s (20 atoms, 50 k-points) to 6.5 min (40 atoms, 288 k-points) on 4 vCPUs, summing to 23 min.", "r²SCAN single point, 2 runs (spin-polarised): 54 s (20 atoms, 1,014 k-points) and 75 s (40 atoms, 128 k-points, light settings) on 16 vCPUs (AMD EPYC).", "r²SCAN single point, 4 runs (spin-polarised, light settings): from 5 s (40 atoms, 128 k-points) to 14 s (80 atoms, 121 k-points) on one H100 GPU, summing to 32 s.", "r²SCAN relaxation, 3 runs (spin-polarised): from 91 s (40 atoms, 128 k-points, 5 steps) to 10 min (80 atoms, 121 k-points, 7 steps) on 16 vCPUs, summing to 14 min.", "r²SCAN single point, with its SCF unconverged (20 atoms, 256 k-points, spin-polarised, light settings): 5.0 min on 4 vCPUs (AMD EPYC).", "r²SCAN single point (20 atoms, 256 k-points, spin-polarised, light settings): 1.7 min on one H100 GPU.", "r²SCAN single point (80 atoms, 338 k-points, spin-polarised): 19 min on 16 vCPUs (Intel Xeon).", "r²SCAN single point with band energies (20 atoms, 1,352 k-points, bands at 124 k-points, spin-polarised): 65 s on 16 vCPUs (AMD EPYC).", "Together these used 12 vCPU-hours and 2.3 min of an H100."]}}